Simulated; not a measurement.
{"formula": "Na2HfSi2O7", "space_group": "P-1", "property": "point defect", "of": {"defect": "Mg on Na's site", "site": ["Na", "2i", 0.2604, 0.1539, 0.5072]}, "method": {"name": "r²SCAN supercell at one k-point, searched from several starting structures in PBEsol, corrected for its size, and set against HSE06's band edges", "program": "VASP 6.6.1, with our DFT code for the band edges and the permittivity, and pydefect 0.10.1 for the correction"}, "notes": ["Charges from +1 to −1 were calculated, in a supercell of 96 atoms whose images lie 10.6 Å apart. There, at one mean-value k-point, away from Γ, VASP relaxed twelve defect structures with PBEsol, and then, with r²SCAN, the best at each charge that the defect held. A relaxation stops, often at its first step in the second functional, once it is predicted to gain under 4 meV more in the first or 8 meV in the second, and that gain is counted. One that runs out of steps may have up to 50 meV left. The size correction (after Kumagai and Oba) uses a static permittivity of 8.0 to 12.0 by axis. Of two sites it is on the one that is lowest at a charge of +1, by 0.25 eV in PBEsol. Its other charges were started only there, and on another site its levels may differ.", "The remaining notes are on the crystal's structure and ground state.", "The gap in r²SCAN is typically 20 to 30% too narrow, by our tests."], "caution": "Some of these results are doubtful; see the notes after them.", "values": {"host_band_gap_eV": 6.48, "stable_charges": [1, 0], "further_charges_may_be_stable": true, "transition_levels": [{"charges": "+1/0", "above_valence_band_eV": null, "below_conduction_band_eV": null}], "formation_energy_with_fermi_level_at_valence_band_top_eV": {"+1": -3.0, "0": null, "-1": 9.73}, "formation_energy_with_fermi_level_in_mid_gap_eV": 0.24, "growth_for_these_energies": {"favours_the_defect": "most", "chemical_potentials_from_elements_at_0_K_eV": {"Mg": -1.48, "Na": -0.84}, "in_equilibrium_with": ["elemental Si", "solid HfO₂ from the Materials Project", "solid HfSiO₄ from the Materials Project", "solid Mg₂SiO₄ from the Materials Project"]}, "unpaired_electrons": {"+1": 0, "0": 1}}, "structure": {"cell": {"a": 5.43, "b": 6.558, "c": 8.839, "alpha": 70.98, "beta": 87.72, "gamma": 86.04}, "sites": [["Na", "2i", 0.2399, 0.3875, 0.1057], ["Na", "2i", 0.2604, 0.1539, 0.5072], ["Hf", "2i", 0.2783, 0.7925, 0.2725], ["Si", "2i", 0.1867, 0.5606, 0.6643], ["Si", "2i", 0.2737, 0.8516, 0.8549], ["O", "2i", 0.0363, 0.0092, 0.7863], ["O", "2i", 0.0978, 0.5062, 0.326], ["O", "2i", 0.2196, 0.6139, 0.8348], ["O", "2i", 0.2167, 0.7804, 0.5138], ["O", "2i", 0.3218, 0.7849, 0.0438], ["O", "2i", 0.3879, 0.3713, 0.6627], ["O", "2i", 0.4738, 0.0701, 0.2463]], "relaxed_in": "r²SCAN", "starting_structure": "a calculated one from the Materials Cloud three-dimensional crystals database, as copied in the data set Massive Atomic Diversity"}, "ground_state": {"method": "r²SCAN", "program": "our DFT code", "energy_above_hull_meV_per_atom": 0, "magnetic_order": "none"}, "notes_on_the_results": {"notes": ["Aligned by the mean electrostatic potential, HSE06's valence-band top lies 0.79 eV below r²SCAN's, and its conduction-band bottom 0.27 eV above r²SCAN's, whose gap is 5.41 eV with the supercell's settings. These values leave out spin–orbit coupling, which hardly changes the ground state's gap. Unless it is said below, a deep level stays put while those edges move, so its depth changes by that edge's shift.", "It isn't known whether the defect can turn negative.", "At a charge of +1, it has 6 O at 2.13 to 2.57 Å, where Na had 8 O at 2.43 to 2.89 Å (of which 2 O are now 3.11 to 3.22 Å away), and lies 0.4 Å off the site. At a charge of 0 the defect has the localised electron. 38% of its orbital is on one Mg, with 21% in all on three O nearby. The Mg's 6 bonds to O, of 2.13 to 2.57 Å, lengthen by between 0.03 and 0.23 Å.", "The following capture's numbers are only for information, and aren't settled, since the energy of one of its two charges isn't. At a charge of 0 the defect can capture a hole from the valence-band top, which frees 5.70 eV. The atoms then move, by 3.6 amu^½ Å in mass-weighted distance, and give 1.33 eV to phonons, so the emission peaks at 4.37 eV. Of that relaxation, 0.46 eV is the correction for the cell's size, mostly for the ions' polarisation beyond it. The motion and its forces are only those within the cell. By the forces that set off that motion, the phonons' mean energy is 58 meV, and so the Huang–Rhys factor is 23. That makes the band 0.65 eV wide at half its height in the cold, and 0.73 eV at 300 K. The two states' parabolas cross 3.6 eV up, which is the classical barrier to capture without light. Any error in HSE06's gap passes into these energies.", "At a charge of 0 the electron is loosely trapped. In our tests such ones came out up to 1.1 eV deeper than in HSE06, so that charge's energy and levels aren't settled.", "These numbers aren't settled, and are only for information. With the Fermi level at the valence-band top, the formation energy came out at 2.71 eV at a charge of 0. A localised carrier's energy is from an orbital of the distorted cell without it, and moves with its band edge from r²SCAN to HSE06. Counted from the valence-band top, the runs put the level (+1/0) at 5.70 eV.", "O₂ is taken as no richer than at 1000 K and 1 bar, and all else is at 0 K. With the Fermi level less than 3.00 eV above the valence-band top its energy is below zero, so it would form until it had pushed the Fermi level back.", "Only the nearest neighbours are listed, so longer bonds may be left out. HSE06 often makes so wide a gap too narrow, by a few tenths of an eV or, in the widest, by over 2 eV, so levels may lie further from one edge or both than is given, and one just inside the true gap may be missed. The edges' error also passes into the formation energies of charged states, and of those with a shallow or localised carrier."], "on_the_method": {"known_error": "Twenty donors' levels were 0.15 eV from measured ones on average, but the seven deeper than 0.1 eV were 0.4 off and the worst 1.4; formation energies were 0.5 eV off for Schottky and Frenkel pairs, nearly all in halides, and a like calculation of neutral oxygen vacancies was 0.8 eV off."}}, "run_times": {"this_property": ["Our DFT code, r²SCAN single point (24 atoms, 45 k-points): 7 s on 16 vCPUs (AMD EPYC).", "Our DFT code, HSE06 single point (24 atoms, 18 k-points): 53 s on 16 vCPUs (AMD EPYC).", "Our DFT code, r²SCAN single point with band energies (24 atoms, 72 k-points, bands at 4 k-points): 9 s on 16 vCPUs (AMD EPYC).", "Our DFT code, r²SCAN DFPT Γ-point phonons, permittivity and Born charges with their ground state (24 atoms, 45 k-points, further k-points of its own for the field's response): 70 s on 16 vCPUs (AMD EPYC).", "pydefect, finite-size charge corrections, 19 runs: 2 to 4 s each on 4 vCPUs, summing to 50 s.", "Its runs, timed or not, include those on the perfect crystal, and any on an element, but not those behind its hull of competing phases."]}}